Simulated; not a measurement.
{"formula": "Sc2FeCu", "space_group": "P4/mmm", "property": "plasma frequency and Fermi velocity", "method": {"name": "r²SCAN", "program": "The DFT code and BoltzTraP2 26.3.1", "known_error": "In our tests on 28 metals, its plasma frequencies missed the measured ones by 13% in the median and were mostly too high, most of all in the magnets Fe and FeSn, at 1.7 and 2.6 times the measured."}, "notes": ["BoltzTraP2 interpolated the bands from 671 irreducible k-points. The sums over the Fermi surface are at 300 K, without spin–orbit coupling. The plasma frequency is Drude's, unscreened. All electrons are taken to have one mean free path λ, which isn't calculated. Correlations that make electrons heavier are left out.", "These are the figures of the magnetic order that is given, and can change much with that order.", "The remaining notes are on the crystal's structure and ground state.", "r²SCAN puts the magnetic metals Cr, Fe and Co too low in energy beside many of their compounds, so one that has been made can seem unstable, most of all where that element is among its competing phases.", "r²SCAN can give a metal moments that are too large, or that the real one lacks, and can choose the wrong order."], "structure": {"cell": {"a": 3.194, "c": 6.588}, "sites": [["Sc", "2g", 0, 0, 0.2446], ["Fe", "1c", 0.5, 0.5, 0], ["Cu", "1d", 0.5, 0.5, 0.5]], "relaxed_in": "r²SCAN", "starting_structure": "a calculated one from the Alexandria database"}, "values": {"plasma_frequency_eV": 5.26, "rms_fermi_velocity_1e5_m_per_s": 4.28, "resistivity_times_mean_free_path_1e-16_ohm_m2": 8.83, "lowest_plasma_frequency_eV": 4.92, "highest_plasma_frequency_eV": 5.41, "resistivity_times_mean_free_path_along_best_axis_1e-16_ohm_m2": 7.95, "resistivity_times_mean_free_path_along_worst_axis_1e-16_ohm_m2": 11.4, "spin_polarisation_of_current_percent": 45}, "ground_state": {"method": "r²SCAN", "program": "dft", "energy_above_hull_meV_per_atom": 112, "magnetic_order": "ferromagnetic"}, "notes_on_the_results": {"notes": ["The plasma frequency is 5.41 eV in the ab plane and 4.92 along c, with a root mean square of 5.26.", "The resistivity times λ is 7.95 × 10⁻¹⁶ Ω m² in the ab plane and 11.4 along c, with a harmonic mean of 8.83.", "The mean plasma frequency is 4.48 eV for the majority spin and 2.75 eV for the minority spin, which add in squares. In these sums the two spins have 0.31 and 0.66 states per eV and atom, with root-mean-square velocities of 6.50 and 2.71 × 10⁵ m/s. With one relaxation time, the current's spin polarisation is 45%, in favour of the majority spin."]}, "run_times": {"this_property": ["r²SCAN single point with band energies, 5 runs (4 atoms, 3,150 k-points, spin-polarised): from 12 s (bands at 320 k-points) to 16 s (bands at 671 k-points) on 16 vCPUs (AMD EPYC), summing to 67 s.", "BoltzTraP2, band interpolation and Boltzmann transport, 3 runs (4 atoms, 9 bands): from 20 s (108 irreducible k-points) to 27 s (671 irreducible k-points) on 4 vCPUs (AMD EPYC), summing to 67 s.", "Together these used 22 vCPU-minutes."]}}